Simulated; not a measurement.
{"formula": "Bi2CoTiO6", "space_group": "P2_1/c", "property": "magnetic ordering temperature, exchange couplings and magnons", "method": {"name": "r²SCAN+U (U = 2.3 eV on Co and 1.4 eV on Ti) fit to collinear orders' energies, with a classical Monte Carlo", "program": "The DFT code and UppASD 6.0.2", "known_error": "On oxides and fluorides with a U it was mostly too low, and came within a quarter of the measured ordering temperature for 7 of 9 in our first test but only 1 of 11 in a second, where it gave 0.1 to 2 times the measured one, and it was far too high for a ferromagnetic iodide."}, "notes": ["The couplings are from the energies of collinear orders, with the relaxed crystal held. 17 runs were made, in cells of up to 40 atoms. The k-meshes have 18 to 36 points.", "The magnons are from linear spin-wave theory without anisotropy.", "The Curie–Weiss temperature is much rougher than an ordering temperature, and can have the wrong sign where couplings compete.", "A coupling's neighbours are the number of such pairs that an atom of its first site has, on average.", "With the same couplings, quantum spins S would have mean-field and Curie–Weiss temperatures (S + 1)/S times as large as these classical ones.", "With a U the couplings and magnons may still be too strong. Classical spins order too low, which can hide that in the temperature.", "The values leave out spin–orbit coupling.", "The remaining notes are on the crystal's structure and ground state.", "In our tests on oxides, the gap in r²SCAN with a U missed measured ones by 0.5 eV on average, and was about as often too wide as too narrow.", "With spin–orbit coupling a gap in r²SCAN+U is usually too narrow, so it needn't be nearer the real one than the gap without.", "r²SCAN+U can choose the wrong magnetic order, or give one to a crystal that really has none."], "caution": "The crystal's structure or ground state is in some doubt; see the notes after the results.", "values": {"neel_temperature_K": 7.6, "mean_field_temperature_K": 11, "curie_weiss_temperature_K": -9.5, "model_keeps_the_order": true, "magnon_bandwidth_meV": 2.1, "fastest_magnon_speed_km_per_s": 1.4, "slowest_magnon_speed_km_per_s": 1.1, "mean_spins_with_what_they_induce_μB": {"Co": 3.0}, "chief_couplings": [{"pair": "Co–Co", "distance_Å": 5.44, "neighbours": 2, "spins": "opposed", "J_meV": -0.04}, {"pair": "Co–Co", "distance_Å": 5.54, "neighbours": 4, "spins": "opposed", "J_meV": 0.01}, {"pair": "Co–Co", "distance_Å": 5.57, "neighbours": 4, "spins": "parallel", "J_meV": 0.05}, {"pair": "Co–Co", "distance_Å": 5.72, "neighbours": 2, "spins": "parallel", "J_meV": 0.02}, {"pair": "Co–Co", "distance_Å": 7.81, "neighbours": 2, "spins": "opposed", "J_meV": -0.35}, {"pair": "Co–Co", "distance_Å": 7.9, "neighbours": 2, "spins": "opposed", "J_meV": -0.97}]}, "structure": {"cell": {"a": 5.443, "b": 5.721, "c": 9.48, "beta": 124.49}, "sites": [["Bi", "4e", 0.239, 0.0501, 0.7483], ["Co", "2a", 0, 0, 0], ["Ti", "2d", 0.5, 0, 0.5], ["O", "4e", 0.1549, 0.1849, 0.4547], ["O", "4e", 0.269, 0.7087, 0.4484], ["O", "4e", 0.3598, 0.033, 0.2571]], "relaxed_in": "r²SCAN+U (U = 2.3 eV on Co and 1.4 eV on Ti)", "starting_structure": "a calculated one from the Open Quantum Materials Database"}, "ground_state": {"method": "r²SCAN+U", "program": "dft", "energy_above_hull_meV_per_atom": 35, "magnetic_order": "antiferromagnetic"}, "notes_on_the_results": {"notes": ["They are fitted to E = −Σ J e·e over pairs of unit vectors, so a positive J favours parallel spins. There are 6 couplings, out to 7.9 Å, which take in those of longer bonds. The fit has no separate term for one bond within that reach, at 7.90 Å, so its coupling is either missing or taken in by others. The fit misses the energies by 0.00 meV per spin, where those energies span 2.9 meV per spin.", "All of one atom's couplings add up to: Co +2.94 meV. In such a sum each counts as positive where it favours this order. In the model, parallel spins lie 2.7 meV per spin above this order, with the structure held.", "In the model this order is stable against every small turn, so no spiral, canting or other order lies lower.", "The remaining notes are on the crystal's structure and ground state.", "The ground state's band edges weren't searched for again with spin–orbit coupling, so its gap with that may be too wide."]}, "run_times": {"this_property": ["r²SCAN+U single point, 16 runs (spin-polarised): from 19 s (20 atoms, 36 k-points) to 79 s (40 atoms, 3×3×3 k-mesh) on 16 vCPUs (Intel Xeon), summing to 8.0 min.", "r²SCAN+U single point (20 atoms, 36 k-points, spin-polarised): 41 s on 4 vCPUs (Intel Xeon).", "UppASD, classical Heisenberg Monte Carlo temperature scan with the model's ground state and spin waves (4 spins and 32 couplings per cell, supercells of some thousands of spins): 24 s on 16 vCPUs (AMD EPYC).", "Together these used 2.3 vCPU-hours."]}}